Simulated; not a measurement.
{"formula": "Ba2BiSbO6", "space_group": "Fm-3m", "property": "lattice thermal conductivity", "of": {"temperature_K": 300}, "method": {"name": "harmonic phonons by finite displacements in r²SCAN", "program": "Our DFT code for the forces and phonopy 4.13 for the interpolation, with our own scripts for the force constants and sums", "known_error": "In our tests of r²SCAN, 11 of 136 crystals with a measured structure had an imaginary mode, and in 7 crystals whose lowest mode was at 20i to 73i cm⁻¹, VASP's lay within 9 cm⁻¹ of it."}, "notes": ["The vibrations are calculated without spin–orbit coupling, which can shift them with such heavy atoms.", "The remaining notes are on the crystal's structure and ground state.", "A measured crystal that otherwise matches it is reported with a distortion to a lower symmetry, which the calculated one lacks.", "A real form can lie above another if it is made at high pressure or temperature. DFT can also misrank two forms, as r²SCAN puts rutile above anatase, and hcp Co above bcc.", "With spin–orbit coupling a gap in r²SCAN is usually too narrow, so it needn't be nearer the real one than the gap without."], "caution": "Some of these results are doubtful; see the notes after them.", "values": {"conductivity_W_per_m_K": null}, "structure": {"cell": {"a": 8.578}, "sites": [["Ba", "8c", 0.25, 0.25, 0.25], ["Bi", "4a", 0, 0, 0], ["Sb", "4b", 0.5, 0.5, 0.5], ["O", "24e", 0.2678, 0, 0]], "relaxed_in": "r²SCAN", "starting_structure": "a calculated one from the Materials Project"}, "ground_state": {"method": "r²SCAN", "program": "our DFT code", "energy_above_hull_meV_per_atom": 7, "magnetic_order": "none"}, "notes_on_the_results": {"notes": ["No conductivity was calculated, since the Boltzmann equation needs every phonon to be real.", "There are imaginary modes at 3 of the 3 wavevectors that were calculated. The lowest calculated mode is 104i cm⁻¹ at Γ. It has 100% of its kinetic energy on O. O moves furthest. So the crystal would distort at 0 K, unless zero-point motion prevents it. Heat can make such a structure stable, which harmonic phonons can't show.", "The remaining notes are on the crystal's structure and ground state.", "The crystal lies 7 meV per atom above another structure of this formula, a measured one (COD 2100574) in space group R-3.", "Without spin–orbit coupling, a wide gap in r²SCAN of an oxide of Bi is typically within about 10% of the measured edge of absorption."]}, "run_times": {"this_property": ["Our DFT code, r²SCAN single point (10 atoms, 6×6×6 k-mesh): 10 s on 4 vCPUs (AMD EPYC).", "Our DFT code, r²SCAN single point, 12 runs: from 12 s (10 atoms, 6×6×6 k-mesh) to 29 s (20 atoms, 108 k-points) on 16 vCPUs (AMD EPYC), summing to 4.2 min.", "Our DFT code, r²SCAN DFPT permittivity and Born charges with their ground state (10 atoms, 4×4×4 k-mesh, further k-points of its own for the field's response): 21 s on 4 vCPUs (AMD EPYC).", "phonopy, phonon spectrum and thermal properties from given force constants (10 atoms): 2 s on 4 vCPUs (AMD EPYC).", "phonopy, phonon density of states from given force constants (10 atoms): 2 s on 4 vCPUs (AMD EPYC).", "Together these used 70 vCPU-minutes."]}}